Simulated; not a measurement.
{"formula": "K3VO3S", "space_group": "P2_1/m", "property": "point defect", "of": {"defect": "K vacancy", "site": ["K", "2e", 0.7194, 0.25, 0.223]}, "method": {"name": "r²SCAN supercell at one k-point, searched from several starting structures in PBEsol, corrected for its size, and set against HSE06's band edges", "program": "VASP 6.6.1, with our DFT code for the band edges and the permittivity, and pydefect 0.10.1 for the correction", "known_error": "This sort of defect wasn't checked systematically, but donors' levels deeper than 0.1 eV were 0.4 eV from measured ones on average, and anion vacancies' 0.6 eV, and localised holes were up to 0.8 eV too deep; formation energies were 0.5 eV off for Schottky and Frenkel pairs, nearly all in halides, and a like calculation of neutral oxygen vacancies was 0.8 eV off."}, "notes": ["In such a compound of V, HSE06's gap may be too wide as well as too narrow, and the levels' depths err with it. The edges' error also passes into the formation energies of charged states, and of those with a shallow or localised carrier.", "The remaining notes are on the crystal's structure and ground state.", "In a chromate or an alkali metal's vanadate, the gap in r²SCAN can be too wide, as four were by 15 to 23% in our tests."], "caution": "Some of these results are doubtful; see the notes after them.", "structure": {"cell": {"a": 6.595, "b": 5.872, "c": 8.77, "beta": 103.12}, "sites": [["K", "2e", 0.1865, 0.25, 0.0313], ["K", "2e", 0.2551, 0.25, 0.4996], ["K", "2e", 0.7194, 0.25, 0.223], ["V", "2e", 0.8019, 0.25, 0.709], ["O", "2e", 0.6891, 0.25, 0.5157], ["O", "4f", 0.0485, 0.5161, 0.2425], ["S", "2e", 0.5556, 0.25, 0.8475]], "relaxed_in": "r²SCAN", "starting_structure": "a calculated one from the Materials Project"}, "values": {"host_band_gap_eV": 4.34, "stable_charges": [0, -1], "further_charges_may_be_stable": true, "transition_levels": [{"charges": "0/-1", "above_valence_band_eV": 1.12, "below_conduction_band_eV": 3.21, "kind": "hole localised at the defect"}], "formation_energy_with_fermi_level_at_valence_band_top_eV": {"0": 1.61, "-1": 2.74}, "formation_energy_with_fermi_level_in_mid_gap_eV": 0.57, "growth_for_these_energies": {"favours_the_defect": "most", "chemical_potentials_from_elements_at_0_K_eV": {"K": -2.03}, "in_equilibrium_with": ["solid K₃VO₂S₂ from the Materials Project", "solid K₂SO₄ from the Materials Project", "solid K₅V₃O₁₀ from the Materials Project"]}, "opposite_growth": {"chemical_potentials_from_elements_at_0_K_eV": {"K": -0.61}, "in_equilibrium_with": ["solid K₃VO₄ (structure by analogy)", "solid K₂S from the Materials Project", "solid KV₁₀O₁₅ (structure by analogy)"], "adds_to_formation_energy_eV": 1.42}, "unpaired_electrons": {"0": 1, "-1": 0}, "capture_of_a_carrier": {"charge_before": 0, "captures": "electron", "zero_phonon_line_eV": 3.21, "relaxation_energy_eV": 0.75, "mean_phonon_energy_meV": 49, "huang_rhys_factor": 15.2, "classical_barrier_to_nonradiative_capture_eV": 2.03, "emission_peak_if_radiative_eV": 2.46, "emission_width_at_300_K_eV": 0.53}}, "ground_state": {"method": "r²SCAN", "program": "our DFT code", "energy_above_hull_meV_per_atom": 0, "magnetic_order": "none"}, "notes_on_the_results": {"notes": ["Charges from +1 to −1 were calculated, in a supercell of 64 atoms whose images lie 11.3 Å apart. There, at one mean-value k-point, away from Γ, VASP relaxed eleven defect structures with PBEsol, and then, with r²SCAN, the best at each charge that the defect held. A relaxation stops, often at its first step in the second functional, once it is predicted to gain under 4 meV more in the first or 8 meV in the second, and that gain is counted. One that runs out of steps may have up to 50 meV left. The size correction (after Kumagai and Oba) uses a static permittivity of 5.9 to 7.6 by axis. Of three sites it is on the one that is lowest at a charge of −1, by 0.02 and 0.23 eV in PBEsol. Its other charges were started only there, and on another site its levels may differ.", "Aligned by the mean electrostatic potential, HSE06's valence-band top lies 0.43 eV below r²SCAN's, and its conduction-band bottom 0.52 eV above r²SCAN's, whose gap is 3.39 eV with the supercell's settings. Unless it is said below, a deep level stays put while those edges move, so its depth changes by that edge's shift.", "At the level (0/−1) the hole is localised on a single S (one with 6 K and 1 V neighbours). Its energy is taken from the orbital that it empties, in the distorted cell with that orbital filled, since r²SCAN would spread it out, and moves with the valence-band top from r²SCAN to HSE06. It isn't known whether the defect can turn positive, since no starting structure put a second hole into the first one's distortion.", "At a charge of −1, its 3 nearest O (at first 2.62 to 2.65 Å away) move about 0.05 Å outwards. At a charge of 0 the defect has the localised hole. 71% of its orbital is on one S, with 13% on one O nearby. The S's bond to V, of 2.21 Å, lengthens by 0.07 Å, and its 6 bonds to K, of 3.09 to 3.45 Å, lengthen by between 0.05 and 0.18 Å.", "At a charge of 0 the defect can capture an electron from the conduction-band bottom, which frees 3.21 eV. The atoms then move, by 3.5 amu^½ Å in mass-weighted distance, and give 0.75 eV to phonons, so the emission peaks at 2.46 eV. Of that relaxation, 0.34 eV is the correction for the cell's size, mostly for the ions' polarisation beyond it. The motion and its forces are only those within the cell. By the forces that set off that motion, the phonons' mean energy is 49 meV, and so the Huang–Rhys factor is 15. That makes the band 0.45 eV wide at half its height in the cold, and 0.53 eV at 300 K. The two states' parabolas cross 2.0 eV up, which is the classical barrier to capture without light. Any error in HSE06's gap passes into these energies. Stiff modes rule the phonons' mean energy, so the Huang–Rhys factor is a lower bound. The electron is taken from its band's edge, though by this method it first traps itself in this crystal, by 0.75 eV, which would lower the zero-phonon line by as much. In our tests in GaN, this method's emission peaks were 0.15 to 0.9 eV too low.", "By this method a hole also traps itself in the perfect crystal, by 0.51 eV, so no more than the rest of its depth binds it to the defect.", "O₂ is taken as no richer than at 1000 K and 1 bar, and all else is at 0 K. With the Fermi level less than 1.60 eV below the conduction-band bottom its energy is below zero, so it would form until it had pushed the Fermi level back."]}, "run_times": {"this_property": ["Our DFT code, r²SCAN single point (16 atoms, 36 k-points): 10 s on 4 vCPUs (Intel Xeon).", "Our DFT code, HSE06 single point with band energies (16 atoms, 18 k-points, bands at 3 k-points): 74 s on 16 vCPUs (AMD EPYC).", "Our DFT code, r²SCAN single point with band energies (16 atoms, 75 k-points, bands at 4 k-points): 15 s on 4 vCPUs (Intel Xeon).", "Our DFT code, r²SCAN DFPT Γ-point phonons, permittivity and Born charges with their ground state (16 atoms, 36 k-points, further k-points of its own for the field's response): 24 s on 16 vCPUs (AMD EPYC).", "pydefect, finite-size charge corrections, 19 runs: 2 to 4 s each on 4 vCPUs, summing to 43 s.", "Its runs, timed or not, include those on the perfect crystal, and any on an element, but not those behind its hull of competing phases."]}}